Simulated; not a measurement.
{"formula": "PdAgGa3", "space_group": "C2/m", "property": "plasma frequency and Fermi velocity", "method": {"name": "r²SCAN", "program": "The DFT code and BoltzTraP2 26.3.1", "known_error": "In our tests on 28 metals, its plasma frequencies missed the measured ones by 13% in the median and were mostly too high, most of all in the magnets Fe and FeSn, at 1.7 and 2.6 times the measured."}, "notes": ["BoltzTraP2 interpolated the bands from 2625 irreducible k-points. The sums over the Fermi surface are at 300 K, without spin–orbit coupling. The plasma frequency is Drude's, unscreened. All electrons are taken to have one mean free path λ, which isn't calculated. Correlations that make electrons heavier are left out."], "values": {"plasma_frequency_eV": 5.3, "rms_fermi_velocity_1e5_m_per_s": 8.23, "resistivity_times_mean_free_path_1e-16_ohm_m2": 15.2, "lowest_plasma_frequency_eV": 4.41, "highest_plasma_frequency_eV": 5.77, "resistivity_times_mean_free_path_along_best_axis_1e-16_ohm_m2": 12.6, "resistivity_times_mean_free_path_along_worst_axis_1e-16_ohm_m2": 20.0}, "structure": {"cell": {"a": 7.12, "b": 7.357, "c": 6.677, "beta": 102.48}, "sites": [["Pd", "4i", 0.1024, 0, 0.3374], ["Ag", "4i", 0.4361, 0, 0.1837], ["Ga", "4g", 0, 0.1845, 0], ["Ga", "8j", 0.2187, 0.1869, 0.6816]], "relaxed_in": "r²SCAN", "starting_structure": "a calculated one from the Alexandria database"}, "ground_state": {"method": "r²SCAN", "program": "dft", "energy_above_hull_meV_per_atom": 97, "magnetic_order": "none"}, "notes_on_the_results": {"notes": ["The plasma frequency is 5.77 eV at 5° from the normal to the ab plane, 5.60 along b and 4.41 at 5° from a, with a root mean square of 5.30. On their own k-mesh, these sums have 0.27 states per eV and atom at the Fermi level.", "The resistivity times λ is 12.6 × 10⁻¹⁶ Ω m² at 5° from the normal to the ab plane, 14.6 along b and 20.0 at 5° from a, with a harmonic mean of 15.2."]}, "run_times": {"this_property": ["r²SCAN single point with band energies, 8 runs (10 atoms, 252 k-points): from 10 s (bands at 140 k-points) to 65 s (bands at 1,312 k-points) on 16 vCPUs, summing to 3.4 min.", "BoltzTraP2, band interpolation and Boltzmann transport, 4 runs (10 atoms, 4 bands): from 6 s (140 irreducible k-points) to 37 s (2,625 irreducible k-points) on 4 vCPUs (AMD EPYC), summing to 58 s.", "Together these used 57 vCPU-minutes."]}}